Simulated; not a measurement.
{"formula": "AgCd2GaO4", "space_group": "I-42m", "property": "Seebeck coefficient against doping and temperature", "of": {"carriers": "electrons"}, "method": {"name": "Boltzmann equation at a constant relaxation time, on HSE06's bands with spin–orbit coupling, as our own script fitted them to its levels and r²SCAN's", "program": "The DFT code and BoltzTraP2 26.3.1", "known_error": "In our tests on five undoped semimetals at 300 K, it had the wrong sign in two, and missed the measured coefficients by 8 to 79 μV/K, while it gave another, Fe₂VAl, a false gap of about 1 eV. In later tests with the DFT code on ScAs and WSi₂, whose bands overlap by over 1 eV, it had the right signs, and missed their small coefficients by up to 7 μV/K. In our tests on 16 doped crystals with gaps under 1 eV in r²SCAN, it missed 66 measured coefficients by 20 μV/K in the median, and nine in ten by under 70."}, "notes": ["BoltzTraP2 interpolated the bands from 173 k-points that symmetry leaves distinct, and misses further points near the edges by about 1 meV.", "Each mass is that of one parabolic band with as many electrons and the same conductivity or Seebeck coefficient. Those are of the electrons alone, and count the undoped crystal's own among them.", "The values without an axis are for grains of all orientations side by side.", "While one sign of carrier conducts, the coefficient depends on how the relaxation time changes with energy, and not on its length. The second set of values has scattering in proportion to the density of states, which in doped crystals missed measurements by more, nearly always falling short, and sometimes had the wrong sign.", "The highest power factor is sought among the dopings of 10¹⁷ to 10²¹ per cm³ that give the coefficient the carriers' own sign, and leave the Fermi level within 0.5 eV of the gap.", "Doping only moves the Fermi level in the static crystal's bands, which is crude at 10²¹ per cm³. Phonon drag and polarons are left out, and whether the crystal can be so doped or so heated isn't calculated.", "The remaining notes are on the crystal's structure and ground state.", "r²SCAN puts Cu's and Ag's filled d levels too high, so such a compound's gap is typically 0.8 to 1.5 eV too narrow, and can close."], "caution": "Some of these results are doubtful; see the notes after them.", "structure": {"cell": {"a": 5.182, "c": 8.828}, "sites": [["Ag", "2a", 0, 0, 0], ["Cd", "4d", 0, 0.5, 0.25], ["Ga", "2b", 0, 0, 0.5], ["O", "8i", 0.2083, 0.2083, 0.382]], "relaxed_in": "r²SCAN", "starting_structure": "a calculated one, made by putting other elements into a structure from the Materials Project or the Crystallography Open Database and relaxing it with the learned potential PET-OMat"}, "values": {"net_doping_per_cm3": [1e+18, 1e+19, 1e+20, 1e+21], "seebeck_coefficient_microvolt_per_K": {"300 K": [-299, -127, -33, null], "600 K": [-391, -202, -65, null], "900 K": [-439, -253, -96, null]}, "seebeck_coefficient_with_scattering_by_density_of_states_microvolt_per_K": {"300 K": [-246, -89, -14, null], "600 K": [-338, -155, -32, null], "900 K": [-387, -200, -52, null]}, "seebeck_coefficient_by_axis_microvolt_per_K": {"a": {"300 K": [-300, -127, -33, null], "600 K": [-392, -203, -66, null], "900 K": [-437, -253, -96, null]}, "c": {"300 K": [-298, -126, -32, null], "600 K": [-390, -202, -64, null], "900 K": [-441, -252, -94, null]}}, "conductivity_over_relaxation_time_1e18_per_ohm_m_s": {"300 K": [0.12, 1.2, 10, null], "600 K": [0.12, 1.1, 9.9, null], "900 K": [0.12, 1.1, 9.7, null]}, "conductivity_over_relaxation_time_by_axis_1e18_per_ohm_m_s": {"a": {"300 K": [0.12, 1.2, 10, null], "600 K": [0.12, 1.1, 9.8, null], "900 K": [0.11, 1.1, 9.6, null]}, "c": {"300 K": [0.13, 1.2, 10, null], "600 K": [0.12, 1.2, 10, null], "900 K": [0.12, 1.1, 9.8, null]}}, "undoped_seebeck_coefficient_microvolt_per_K": {"600 K": -731, "900 K": -486}, "undoped_seebeck_coefficient_with_scattering_by_density_of_states_microvolt_per_K": {"600 K": -819, "900 K": -525}, "undoped_seebeck_coefficient_by_axis_microvolt_per_K": {"a": {"600 K": -670, "900 K": -445}, "c": {"600 K": -859, "900 K": -570}}, "undoped_conductivity_over_relaxation_time_1e18_per_ohm_m_s": {"600 K": 0.00045, "900 K": 0.024}, "undoped_conductivity_over_relaxation_time_by_axis_1e18_per_ohm_m_s": {"a": {"600 K": 0.00046, "900 K": 0.025}, "c": {"600 K": 0.00044, "900 K": 0.024}}, "undoped_carriers_of_each_sign_per_cm3": {"600 K": 3600000000000000.0, "900 K": 2e+17}, "fermi_level_above_the_conduction_band_bottom_eV": {"300 K": [-0.02, 0.07, 0.32, null], "600 K": [-0.1, 0.04, 0.31, null], "900 K": [-0.2, -0.01, 0.29, null]}, "conductivity_mass_in_electron_masses": {"300 K": [0.23, 0.24, 0.28, null], "600 K": [0.24, 0.25, 0.28, null], "900 K": [0.25, 0.26, 0.29, null]}, "seebeck_mass_in_electron_masses": {"300 K": [0.22, 0.22, 0.24, null], "600 K": [0.23, 0.23, 0.24, null], "900 K": [0.23, 0.23, 0.24, null]}, "highest_power_factor_over_relaxation_time_1e10_W_per_m_K2_s": {"300 K": 1.9, "600 K": 5.3, "900 K": 9.4}, "doping_at_that_power_factor_per_cm3": {"300 K": 1e+19, "600 K": 3e+19, "900 K": 5e+19}, "seebeck_coefficient_at_that_power_factor_microvolt_per_K": {"300 K": -127, "600 K": -134, "900 K": -137}, "gap_of_these_bands_eV": 1.07}, "ground_state": {"method": "r²SCAN", "program": "dft", "energy_above_hull_meV_per_atom": 80, "magnetic_order": "none"}, "notes_on_the_results": {"notes": ["The bands are r²SCAN's, corrected by a fit to HSE06's own levels at 49 k-points. Near the edges the fit misses a point that is left out of it by about 3 meV, on average.", "The bands have a gap of 1.07 eV, against an overlap of 0.02 eV in r²SCAN with spin–orbit coupling.", "Within 0.3 eV of their bottom, the conduction bands have minima at Γ (one valley).", "If the real crystal has a gap, even HSE06 may leave it too narrow or closed, since the structure was relaxed without one, which can move the bonds that set it.", "The undoped values hang on the gap, and the coefficient above all on the assumption that electrons and holes have the same relaxation time. At 600 K they hold only for a perfect crystal, since a real one's defects can outnumber so few carriers. At 600 K the coefficient can be tens of μV/K off, since the sums count no state over 18 kT from the Fermi level. At 300 K the gap is too wide for the sums to give them.", "A null Seebeck coefficient at one doping is where the Fermi level would lie over 0.5 eV beyond the gap, which wasn't calculated."]}, "run_times": {"this_property": ["r²SCAN+SOC single point with band energies, 7 runs (8 atoms, 432 k-points): from 13 s (bands at 4 k-points) to 33 s (bands at 154 k-points) on 16 vCPUs (AMD EPYC), summing to 2.1 min.", "Gaussian-process model of a hybrid's correction to the bands, 3 runs: 1 to 2 s each on 4 vCPUs (AMD EPYC), summing to 4 s.", "HSE06+SOC single point with band energies, 2 runs (8 atoms, 32 k-points, light settings): 83 s (bands at 18 k-points) and 99 s (bands at 23 k-points) on 16 vCPUs (AMD EPYC).", "BoltzTraP2, band interpolation and Boltzmann transport (8 atoms, 10 bands, 173 irreducible k-points): 9 s on 4 vCPUs (AMD EPYC).", "BoltzTraP2, band interpolation and search for valleys (8 atoms, 10 bands, 173 irreducible k-points): 3 s on 4 vCPUs (AMD EPYC).", "Together these used 84 vCPU-minutes."]}}